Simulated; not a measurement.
{"formula": "Fe2PdAl3", "space_group": "P4/mmm", "property": "surface energy and work function", "of": {"face": "(0 0 1)", "termination": "half a plane of Pd, with Al at 1.61 Å beneath it as cut"}, "method": {"name": "r²SCAN on a slab", "program": "dft"}, "notes": ["The cut leaves half of one plane on each side, and a face that ends in a whole plane can have very different values.", "The cut breaks 45.3 Pd–Al (2.65 Å), 11.3 Fe–Pd (3.00 Å) and 11.3 Pd–Pd (2.97 Å) bonds per nm², for the two new faces together.", "The slab is bare and stoichiometric. A learned potential (PET-OMat) chose its cut and starting positions, from which r²SCAN relaxed it.", "The remaining notes are on the crystal's structure and ground state.", "r²SCAN puts the magnetic metals Cr, Fe and Co too low in energy beside many of their compounds, so one that has been made can seem unstable, most of all where that element is among its competing phases.", "r²SCAN can give a metal moments that are too large, or that the real one lacks, and can choose the wrong order."], "caution": "Some of these results are doubtful; see the notes after them.", "values": {"surface_energy_J_per_m2": null, "work_function_eV": null}, "structure": {"cell": {"a": 2.971, "c": 8.757}, "sites": [["Fe", "2g", 0, 0, 0.3429], ["Pd", "1a", 0, 0, 0], ["Al", "1d", 0.5, 0.5, 0.5], ["Al", "2h", 0.5, 0.5, 0.1839]], "relaxed_in": "r²SCAN", "starting_structure": "a calculated one from the Alexandria database", "slab": {"atoms": 48, "thickness_A": 17.5, "surface_cell": {"a": 5.94, "b": 5.94, "gamma": 90.0}}}, "ground_state": {"method": "r²SCAN", "program": "dft", "energy_above_hull_meV_per_atom": 49, "magnetic_order": "antiferromagnetic"}, "notes_on_the_results": {"notes": ["The slab, or the cell that it's set against, may not have kept the crystal's state of spins and orbitals. So its figures are unreliable, and none is given as a value."], "on_the_method": {"known_error": "None applies, since it gives no value."}}, "run_times": {"this_property": ["The learned potential PET-OMat, first guess at the structure, which DFT may not use (12 atoms): 7 s on 4 vCPUs (AMD EPYC).", "The learned potential PET-OMat, screening and relaxations of candidate slabs, 4 runs: from 48 s (at most 96 atoms, 1 face) to 4.0 min (at most 96 atoms, 13 faces) on 16 vCPUs (AMD EPYC), summing to 7.0 min.", "r²SCAN relaxation in a fixed cell, 4 runs (spin-polarised, cell with vacuum): from 22 s (24 atoms, 81 k-points, 6 steps) to 3.0 min (48 atoms, 35 k-points, 7 steps) on 16 vCPUs, summing to 7.6 min.", "r²SCAN single point, 8 runs (spin-polarised): from 19 s (12 atoms, 1,352 k-points) to 5.2 min (48 atoms, 70 k-points, cell with vacuum) on 16 vCPUs, summing to 15 min.", "Together these used 7.8 vCPU-hours.", "These runs were for 4 cuts of its faces together."]}}